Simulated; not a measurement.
{"formula": "EuAgSeF", "space_group": "P4/nmm", "property": "electric field gradients and quadrupole couplings", "method": {"name": "r²SCAN", "program": "dft", "known_error": "In our tests on 74 crystals, none a known magnet or with a U, 83 quadrupole couplings lay typically 10% from the measured ones, but small ones can be far off, and in four salts with nearly degenerate d orbitals Fe's Mössbauer splittings were mostly 1.6 to 3 times too large."}, "notes": ["The gradients are for atoms at rest. Vzz is the tensor's principal value of largest size. A coupling is the size of eQVzz/h, for the isotope's tabulated quadrupole moment Q (Stone, IAEA, INDC(NDS)-0833, 2021).", "Spin–orbit coupling is left out, which can move the gradients at and beside Eu. In our tests it moved some heavy elements' by next to nothing, and Bi's in Bi₂Se₃ by over half.", "We haven't compared a gradient at Eu with measurement, so the known error doesn't cover it.", "The gradients are those of the magnetic state, whose order, uneven filling of the orbitals or slight distortion can give a site a gradient or an asymmetry that the structure's symmetry forbids. Where it makes a site's atoms differ, the largest is given. An NQR line leaves out the hyperfine field of that order, which would split it.", "The remaining notes are on the crystal's structure and ground state.", "r²SCAN can make the volume of a compound of divalent Eu 5% too small.", "r²SCAN can choose the wrong magnetic order in a metal."], "caution": "Some of these results are doubtful; see the notes after them.", "values": {"sites": {"Ag": {"Vzz_1e21_V_per_m2": -1.77, "asymmetry": 0.0}, "Eu": {"Vzz_1e21_V_per_m2": 5.95, "asymmetry": 0.0, "Vzz_axis": "along c", "isotope": "151Eu", "quadrupole_coupling_size_MHz": 130, "highest_NQR_line_MHz": 39.0}, "Se": {"Vzz_1e21_V_per_m2": 9.45, "asymmetry": 0.0}, "F": {"Vzz_1e21_V_per_m2": 0.28, "asymmetry": 0.0}}}, "structure": {"origin_choice": 2, "cell": {"a": 4.114, "c": 9.318}, "sites": [["Ag", "2a", 0.75, 0.25, 0], ["Eu", "2c", 0.25, 0.25, 0.3475], ["Se", "2c", 0.25, 0.25, 0.7974], ["F", "2b", 0.75, 0.25, 0.5]], "relaxed_in": "r²SCAN", "starting_structure": "a measured one from the Crystallography Open Database"}, "ground_state": {"method": "r²SCAN", "program": "dft", "energy_above_hull_meV_per_atom": 16, "magnetic_order": "ferromagnetic", "kind_of_order_is_decided_in_this_method": false}, "notes_on_the_results": {"notes": ["At Ag, Se and F, a coarser mesh of k-points may change the gradient by up to a quarter, or by 0.04 × 10²¹ V/m² where it is small.", "The remaining notes are on the crystal's structure and ground state.", "Going by its formulas, the lowest mixture of competing phases holds more trivalent Eu than the crystal does. r²SCAN binds that ion too weakly, and so puts the crystal too low against that mixture.", "The magnetic order is undecided, since the lowest states are too close to rank with confidence.", "r²SCAN puts europium's filled 4f states too high, which often closes a gap, and then makes its magnetic order unreliable. In that functional the crystal's electrons nearly fill whole bands, so the real one may well be a semiconductor."]}, "run_times": {"this_property": ["r²SCAN single point with electric field gradients, 2 runs (8 atoms, spin-polarised): 42 s (1,210 k-points) and 87 s (2,352 k-points) on 16 vCPUs (AMD EPYC)."]}}